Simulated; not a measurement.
{"reaction": "[Ag(H₂O)₄]⁺ + C₆H₄N₃⁻ ⇌ [Ag(C₆H₄N₃)(H₂O)] + 3 H₂O", "what": "Binding of C₆H₄N₃⁻, to give Ag(I) with 1 × benzotriazole, at a net charge of 0", "ligand": {"name": "benzotriazole", "as_a_neutral_molecule": "C₆H₅N₃", "SMILES_without_its_movable_protons,_and_with_its_donors_numbered": "c12ccccc1[n-:1][n:2][n:3]2"}, "about": "An equilibrium in water at 25 °C and infinite dilution, of the sort that decides what wet etches, cleans and polishes dissolve and keep in solution. A complex here has one central atom, and is given in its lowest form found, with whatever number of bound waters that has. Ions and ligands are crossed to fill series, so many of these species would really precipitate, polymerise or react further, or form too slowly to be seen, and none of that is considered.", "series": ["Binding of C₆H₄N₃⁻, to give M(I) with 1 × benzotriazole, at a net charge of 0", "Binding of L, with a charge of −1, to give Ag(I) with 1 × L, at a net charge of 0", "Binding of C₆H₄N₃⁻, to give Ag(I) with n × benzotriazole, at a net charge of +1 − n"], "method": {"solvent": "There are two models of the water, both inside a continuum. The fuller one gives each solute 12 explicit outer waters, beyond any that are bound to its centre. The other has no outer waters. The continuum has no hydrogen bonds, and hydrates small or highly charged ions too weakly, so without outer waters a reaction that neutralises charge is often too favourable by many powers of ten.", "structures": "The learned potential OrbMol-v2, with a cheap continuum and corrections from DFT, searched the number of bound waters, the donors, the protons' places, the shape and the conformation. The lowest forms were then relaxed in B3LYP-D4 by PySCF, in C-PCM water with SMD's radii, with def2-SVP on H to F, def2-TZVP on heavier atoms (less the main groups' f functions), and diffuse functions on N, chalcogens and halogens. They were ranked by their free energy in ωB97M-V, the main method, less 8 kJ/mol for each bound water, which is our estimate of its gain from outer waters. The lowest was given outer waters, as were any close second and any likely form with one or two more bound waters, which may last only among outer ones. The lowest of those was then taken, by that method and the potential's vibrations, or by DFT's own where those were in doubt. It's used in every method. The model with no outer waters uses the form from which that cluster was begun, which needn't be its own lowest. Except under its clusters, a species is described below as it is with no outer waters.", "outer_waters": "The learned potential searched about 250 arrangements of the outer waters on that form, and B3LYP-D4 relaxed the whole of the likeliest cluster in which the solute keeps its protons and ligands. Its vibrations are from one-sided differences of DFT's forces, less the potential's estimate of their anharmonic error. A solute X has the chemical potential of X(H₂O)₁₂, less that of (H₂O)₁₂ at a twelfth of the liquid's concentration. One minimum so stands for the liquid's many arrangements. Bound waters may come off as it relaxes, which leaves more than 12 outer ones, and those further ones are subtracted at water's own chemical potential. The solute's conformation isn't searched again among the waters, so it may keep an inner hydrogen bond that they would really open. A free ligand, or an ion with only water's ligands, usually has the mean of two or three independent searches. Any CCSD(T) value with outer waters is ωB97M-V's, plus what CCSD(T) changes in the reaction without them, in which each proton is for this counted as H₃O⁺ less H₂O. There is none if a species has another form among the waters.", "free_energies": "All methods share the terms for nuclear motion: a rigid rotor with B3LYP-D4's unscaled harmonic vibrations, from differences of its forces, with Grimme's free-rotor entropy for modes under about 100 cm⁻¹. Small imaginary wavenumbers, which waters' nearly free turns often give, count as real. The terms include the spin's multiplicity and the symmetry number, which for a complex and its clusters is that of its donors on the nearest ideal polyhedron, halved if it's chiral and its ligand isn't. A linear complex has the whole molecule's, if that is larger. Other forms, conformers and orbital degeneracy aren't counted. Solutes are at 1 mol/L, and water is the pure liquid.", "energies": "Final energies are single points by PySCF, in the def2-TZVPD basis with density fitting, in SMD's continuum of water at 25 °C, with SMD18's radii for Br and I and at least 2 Å for each metal. Elements past Kr have def2's scalar-relativistic core potentials, and there is no other relativity, no spin–orbit coupling and no counterpoise correction. The second continuum is C-PCM, with 1.2 times the van der Waals radii (1.32 Å for H, and at least 2.4 Å for metals) and no surface tensions. The values in a vacuum are on the same structures. There most ions with two or more negative charges don't bind their last electrons, which only the basis holds in. CCSD(T) is a composite estimate of its basis limit in a vacuum, with ωB97M-V's solvation energy added: Hartree–Fock in quadruple zeta, MP2's correlation extrapolated from triple and quadruple zeta (both by PySCF), and Psi4's DLPNO-CCSD(T) less its local MP2 in triple zeta, with its normal cut-offs, but for a tight one on pairs and looser ones on triples. The bases are jun-cc-pV(n+d)Z for H, B to F and Al to Cl, cc-pwCVnZ for the d block, and aug-cc-pwCVnZ less its highest diffuse shell for the heavier p block, with core potentials from Cu on. The d block's outer cores and the heavier p block's d shells are correlated, and other cores are frozen. On 14 small reactions of ours, the local approximation was 0.014 eV (0.6% of their mean size) from canonical CCSD(T) on average, and at most 0.04 eV (3%), and bound every complex a little too weakly.", "water": "With outer waters, a water molecule's chemical potential is the step from (H₂O)₁₂ to (H₂O)₁₃, by the means of about 16 searches of each. Without them, it's that of one molecule in the continuum, at 55.34 mol/L.", "properties": "Charges, spins and Wiberg's bond orders are of ωB97M-V's orbitals in SMD, in intrinsic atomic orbitals that are built on the free atoms' Hartree–Fock orbitals. The frontier levels are that calculation's too, where the lowest empty one is often a diffuse state, and the dipole is about the centre of mass.", "tests": "Of 464 species that were searched again with twice the starts, 13 came out over 14 kJ/mol lower with outer waters, which is 2.5 powers of ten in a constant, and 13 as much higher. The largest fall was 25 kJ/mol. Of 925 searches of outer waters on ions that had several, 1 ended over 25 kJ/mol above their middle one, or the lower of two. Such a stray is left out, but wouldn't be noticed in a complex with a ligand, which nearly always has only one. In 189 reactions with no outer waters, ωB97M-V/def2-QZVPPD was 2.9 kJ/mol from the main method on average (4.2% of their free energies' mean size). In 189 reactions with no outer waters, ωB97M-V by Psi4 was 0.9 kJ/mol from the main method on average (1.3% of their free energies' mean size).", "runs": "The runs below include those on rival forms, whose warnings needn't apply to the forms that are used."}, "doubts": ["Some of these results are doubtful; see the notes after them."], "results": [{"model": "with 12 outer waters", "equation": "[Ag(H₂O)₄]⁺ + C₆H₄N₃⁻ ⇌ [Ag(C₆H₄N₃)(H₂O)] + 3 H₂O", "known_error": "Against 553 binding constants that were measured, or follow from measured constants, ωB97M-V's values with 12 outer waters were 2.5 powers of ten off on average (50% of their mean size), with a mean error of +1.8. The other methods' average misses were: PBE0-D3(BJ) 3.3, r²SCAN-D4 2.9, CCSD(T) 2.5 (on 131). Between like-charged cases that differ only in the ion or the ligand, the 2741 changes were off by 67% of their measured mean size, and 92% of the 1754 of a power of ten or more had the right sign. Within one oxidation state, the 2708 changes were off by 67% of their measured mean size, and 92% of the 1736 of a power of ten or more had the right sign. The check of ωB97M-V, whose marks were 2 powers of ten, 50% and 85%, was missed. For the 270 with a ligand that we class, like this one, as binding by one donor, the mean error was +0.3, with a standard deviation of 1.9. For the 47 with this case's charges, the mean error was +0.0, with a standard deviation of 2.1. For the 23 with this ion, the mean error was +0.3, with a standard deviation of 2.7. Too few have this ligand to give an error for those.", "scatter": "Independent searches of one solute's outer waters scatter by about 6 kJ/mol, which here is a standard deviation of about 1.4 in the value.", "log₁₀ K of binding": {"ωB97M-V": 3.0, "PBE0-D3(BJ)": 6.2, "r²SCAN-D4": 5.0}, "agreement": "The 3 methods agree in sign, and span 3.2, or 107% of ωB97M-V's value. They share the structures and the model of the water, whose errors aren't in that spread."}, {"model": "with no outer waters", "equation": "[Ag(H₂O)₅]⁺ + C₆H₄N₃⁻ ⇌ [Ag(C₆H₄N₃)(H₂O)] + 4 H₂O", "known_error": "Against 553 binding constants that were measured, or follow from measured constants, ωB97M-V's values with no outer waters were 9.3 powers of ten off on average (185% of their mean size), with a mean error of +9.3. The other methods' average misses were: PBE0-D3(BJ) 10.0, r²SCAN-D4 10.1, LC-ωPBE-D3(BJ) 10.4, CCSD(T) 9.1 (on 188). Between like-charged cases that differ only in the ion or the ligand, the 2741 changes were off by 121% of their measured mean size, and 93% of the 1754 of a power of ten or more had the right sign. Within one oxidation state, the 2708 changes were off by 120% of their measured mean size, and 93% of the 1736 of a power of ten or more had the right sign. The check of ωB97M-V, whose marks were 2 powers of ten, 50% and 85%, was missed. For the 270 with a ligand that we class, like this one, as binding by one donor, the mean error was +6.9, with a standard deviation of 5.1. For the 47 with this case's charges, the mean error was +7.4, with a standard deviation of 4.2. For the 23 with this ion, the mean error was +4.9, with a standard deviation of 3.1. Too few have this ligand to give an error for those.", "log₁₀ K of binding": {"ωB97M-V": 10.1, "PBE0-D3(BJ)": 12.4, "r²SCAN-D4": 11.2, "LC-ωPBE-D3(BJ)": 13.1, "CCSD(T)": 13.3}, "agreement": "The 5 methods agree in sign, and span 3.2, or 32% of ωB97M-V's value. They share the structures and the model of the water, whose errors aren't in that spread.", "in_another_continuum": {"ωB97M-V in C-PCM": 8.3}}], "free_energy's_parts_kJ_per_mol": {"ωB97M-V energy in a vacuum": -317.4, "ωB97M-V SMD solvation": 297.8, "B3LYP-D4 nuclear motion, with spin and symmetry": -38.2, "total with no outer waters": -57.8, "ωB97M-V change to the model with outer waters": 40.8, "total with 12 outer waters": -17.0}, "species": [{"species": "[Ag(H₂O)₅]⁺", "spin": "singlet", "coordination_number": 5, "shape": "trigonal bipyramidal", "bonds_to_the_centre": [{"donor": "H₂O", "B3LYP-D4_lengths_Å": [2.478, 2.481, 2.489, 2.504, 2.505], "ωB97M-V_bond_orders": [0.09, 0.09, 0.09, 0.09, 0.09]}], "ωB97M-V_charges_e": {"Ag": 0.76, "H₂O, on average": 0.05}, "most_positive_proton": {"on": "O", "ωB97M-V_charge_e": 0.422, "B3LYP-D4_bond_length_Å": 0.97}, "ωB97M-V_levels_eV": {"highest filled": -9.679, "lowest empty": 0.232}, "ωB97M-V_dipole_D": 1.98, "ωB97M-V_SMD_solvation_energy_kJ_per_mol": -294.4, "CCSD_T1_diagnostic": 0.0101, "B3LYP-D4_zero_point_energy_kJ_per_mol": 302.8, "B3LYP-D4_symmetric_stretch_of_the_bonds_to_the_centre_cm⁻¹": 212, "symmetry_number": 6, "searched": {"relaxations by the learned potential": 264, "constitutions ranked by DFT": 9, "forms that DFT began to relax": 9}, "other_forms": [{"form": "[Ag(H₂O)₄]⁺", "spin": "singlet", "shape": "tetrahedral", "donors": {"H₂O": 4}, "free_energy_above_it_with_no_outer_waters_kJ_per_mol": {"ωB97M-V": -2.3, "PBE0-D3(BJ)": -3.1, "r²SCAN-D4": 1.9, "LC-ωPBE-D3(BJ)": -5.5}}, {"form": "[Ag(H₂O)₃]⁺", "spin": "singlet", "shape": "trigonal planar", "donors": {"H₂O": 3}, "free_energy_above_it_with_no_outer_waters_kJ_per_mol": {"ωB97M-V": -5.5, "PBE0-D3(BJ)": -7.2, "r²SCAN-D4": 1.0, "LC-ωPBE-D3(BJ)": -11.2}}, {"form": "[Ag(H₂O)₂]⁺", "spin": "singlet", "shape": "linear", "donors": {"H₂O": 2}, "free_energy_above_it_with_no_outer_waters_kJ_per_mol": {"ωB97M-V": -3.4, "PBE0-D3(BJ)": -7.4, "r²SCAN-D4": 3.2, "LC-ωPBE-D3(BJ)": -12.3}}], "forms_compared_with_outer_waters": {"about": "Each is from its own search, and as DFT left it. Their free energies are by ωB97M-V and the learned potential's vibrations, and are unsure by about 10 kJ/mol. ", "forms": [{"form": "[Ag(H₂O)₄]⁺", "spin": "singlet", "shape": "tetrahedral", "donors": {"H₂O": 4}, "free_energy_kJ_per_mol": 0}, {"form": "[Ag(H₂O)₃]⁺", "spin": "singlet", "shape": "T-shaped", "donors": {"H₂O": 3}, "free_energy_kJ_per_mol": 24}]}, "its_clusters_with_outer_waters": [{"its_form_in_this_cluster": {"form": "[Ag(H₂O)₄]⁺", "spin": "singlet", "shape": "tetrahedral", "donors": {"H₂O": 4}}, "hydrogen_bonds_given_to_the_outer_waters": 8, "hydrogen_bonds_taken_from_them": 4, "ωB97M-V_charge_on_them_e": 0.33, "B3LYP-D4_bonds_to_the_centre_Å": {"H₂O": [2.318, 2.388, 2.488, 2.581]}, "ωB97M-V_chemical_potential_less_that_with_no_outer_waters_kJ_per_mol": -4.4}, {"hydrogen_bonds_given_to_the_outer_waters": 10, "hydrogen_bonds_taken_from_them": 5, "ωB97M-V_charge_on_them_e": 0.33, "B3LYP-D4_bonds_to_the_centre_Å": {"H₂O": [2.447, 2.479, 2.513, 2.534, 2.548]}, "ωB97M-V_chemical_potential_less_that_with_no_outer_waters_kJ_per_mol": -2.5}]}, {"species": "C₆H₄N₃⁻", "spin": "singlet", "ωB97M-V_most_negative_donor's_charge_e": -0.39, "ωB97M-V_levels_eV": {"highest filled": -8.042, "lowest empty": 1.337}, "ωB97M-V_dipole_D": 9.48, "ωB97M-V_SMD_solvation_energy_kJ_per_mol": -246.2, "CCSD_T1_diagnostic": 0.0124, "B3LYP-D4_zero_point_energy_kJ_per_mol": 244.1, "symmetry_number": 2, "searched": {"relaxations by the learned potential": 176, "constitutions ranked by DFT": 1, "forms that DFT began to relax": 2}, "its_clusters_with_outer_waters": [{"hydrogen_bonds_given_to_the_outer_waters": 0, "hydrogen_bonds_taken_from_them": 5, "ωB97M-V_charge_on_them_e": -0.36, "ωB97M-V_chemical_potential_less_that_with_no_outer_waters_kJ_per_mol": -1.6}, {"hydrogen_bonds_given_to_the_outer_waters": 0, "hydrogen_bonds_taken_from_them": 5, "ωB97M-V_charge_on_them_e": -0.35, "ωB97M-V_chemical_potential_less_that_with_no_outer_waters_kJ_per_mol": -9.4}, {"hydrogen_bonds_given_to_the_outer_waters": 0, "hydrogen_bonds_taken_from_them": 4, "ωB97M-V_charge_on_them_e": -0.36, "ωB97M-V_chemical_potential_less_that_with_no_outer_waters_kJ_per_mol": -2.5}]}, {"species": "[Ag(C₆H₄N₃)(H₂O)]", "spin": "singlet", "coordination_number": 2, "shape": "linear", "opposite_each_other": ["H₂O and ring N (like atom 1) of C₆H₄N₃"], "bonds_to_the_centre": [{"donor": "ring N (like atom 1) of C₆H₄N₃", "B3LYP-D4_lengths_Å": [2.079], "ωB97M-V_bond_orders": [0.34]}, {"donor": "H₂O", "B3LYP-D4_lengths_Å": [2.174], "ωB97M-V_bond_orders": [0.18]}], "ωB97M-V_charges_e": {"Ag": 0.69, "C₆H₄N₃": -0.8, "H₂O": 0.1}, "most_positive_proton": {"on": "O", "ωB97M-V_charge_e": 0.44, "B3LYP-D4_bond_length_Å": 0.972}, "ωB97M-V_levels_eV": {"highest filled": -8.427, "lowest empty": 0.553}, "ωB97M-V_dipole_D": 15.17, "ωB97M-V_SMD_solvation_energy_kJ_per_mol": -119.6, "CCSD_T1_diagnostic": 0.013, "B3LYP-D4_zero_point_energy_kJ_per_mol": 312.9, "symmetry_number": 1, "searched": {"relaxations by the learned potential": 440, "constitutions ranked by DFT": 32, "forms that DFT began to relax": 14}, "B3LYP-D4_harmonic_wavenumbers_cm⁻¹": "95i 50 54 104 114 207 223 272 351 442 449 456 552 587 605 650 678 766 794 797 877 919 976 1010 1015 1059 1124 1142 1154 1255 1281 1311 1345 1428 1474 1519 1583 1625 1665 3178 3186 3194 3200 3741 3812", "B3LYP-D4_atoms_Å": "Ag 0.000 0.000 0.000; C -0.062 -4.231 0.525; C -0.266 -5.533 0.019; C -0.647 -5.643 -1.310; C -0.825 -4.495 -2.133; C -0.627 -3.211 -1.648; C -0.240 -3.095 -0.298; N 0.035 -2.019 0.495; N 0.359 -2.472 1.717; N 0.310 -3.784 1.766; H -0.130 -6.413 0.651; H -0.816 -6.632 -1.743; H -1.126 -4.636 -3.175; H -0.763 -2.328 -2.277; O -0.027 2.120 -0.481; H -0.853 2.401 -0.910; H 0.681 2.377 -1.097", "its_clusters_with_outer_waters": [{"hydrogen_bonds_given_to_the_outer_waters": 2, "hydrogen_bonds_taken_from_them": 3, "ωB97M-V_charge_on_them_e": -0.03, "B3LYP-D4_bonds_to_the_centre_Å": {"ring N (like atom 1) of C₆H₄N₃": [2.09], "H₂O": [2.147]}, "ωB97M-V_chemical_potential_less_that_with_no_outer_waters_kJ_per_mol": -3.3}], "the_first_cluster's_B3LYP-D4_atoms_Å": "Ag 0.000 0.000 0.000; C 3.006 -1.879 -2.413; C 3.593 -2.178 -3.662; C 2.955 -1.684 -4.788; C 1.760 -0.911 -4.696; C 1.175 -0.611 -3.477; C 1.819 -1.110 -2.327; N 1.533 -1.009 -0.999; N 2.480 -1.668 -0.329; N 3.370 -2.200 -1.138; H 4.508 -2.770 -3.730; H 3.372 -1.889 -5.777; H 1.300 -0.547 -5.617; H 0.260 -0.019 -3.402; O -1.562 1.067 1.017; H -1.197 1.976 1.204; H -1.695 0.650 1.913; O 3.912 0.479 1.215; H 3.459 -0.269 0.783; H 3.178 1.046 1.555; O 3.051 0.078 5.296; H 3.778 -0.258 4.697; H 3.214 -0.316 6.165; O 1.805 -2.575 2.182; H 1.137 -3.263 2.043; H 2.053 -2.254 1.271; O 0.943 -0.384 3.571; H 1.227 -1.189 3.071; H 1.596 -0.290 4.303; O 4.911 -0.702 3.520; H 4.799 -1.663 3.315; H 4.594 -0.249 2.702; O 2.991 2.795 4.666; H 3.035 1.882 5.029; H 2.270 3.240 5.165; O -1.744 -0.118 3.420; H -2.084 0.457 4.122; H -0.775 -0.217 3.605; O 4.428 -3.333 2.806; H 3.471 -3.173 2.646; H 4.813 -3.400 1.899; O 1.831 1.925 2.342; H 1.424 1.100 2.705; H 2.268 2.331 3.134; O -0.291 3.381 1.495; H -0.628 3.904 2.238; H 0.521 2.923 1.842; O 5.427 -3.456 0.206; H 4.720 -3.004 -0.337; H 6.206 -2.886 0.125; O 0.913 4.132 5.971; H 1.042 4.227 6.928; H 0.071 3.657 5.887"}], "notes_on_the_results": {"doubts": ["[Ag(H₂O)₅]⁺: It has an imaginary wavenumber of 127i cm⁻¹, which was counted as real, so it may not be a minimum."]}, "run_times": ["a search by a learned potential (OrbMol-v2, with a cheap continuum), with single points by B3LYP-D4 in C-PCM water in PySCF, 3 runs (3 to 13 atoms): 18 to 128 s each on 8 vCPUs (AMD EPYC).", "relaxation of the likeliest forms by B3LYP-D4 in C-PCM water, in PySCF, 3 runs (3 to 13 atoms): 17 to 245 s each on 4 vCPUs (AMD EPYC).", "a search by a learned potential (OrbMol-v2, with a cheap continuum), with single points and forces by B3LYP-D4 in C-PCM water in PySCF (16 atoms): 85 s on 8 vCPUs (Intel Xeon).", "relaxation of the likeliest forms by B3LYP-D4 in C-PCM water, in PySCF, 5 runs (16 to 23 atoms): 103 to 820 s each on 8 vCPUs (AMD EPYC, Intel Xeon).", "vibrations by B3LYP-D4 in C-PCM water, in PySCF, 5 runs (3 to 13 atoms): 5 to 371 s each on 4 vCPUs (AMD EPYC, Intel Xeon).", "def2-TZVPD single points in PySCF, in four functionals in SMD water, and in ωB97M-V also in C-PCM and a vacuum, 9 runs (3 to 17 atoms): 11 to 500 s each on 4 vCPUs (AMD EPYC, Intel Xeon).", "vibrations by B3LYP-D4 in C-PCM water, in PySCF, 2 runs (16 to 17 atoms): 132 to 280 s each on 16 vCPUs (AMD EPYC, Intel Xeon).", "a search of outer waters by a learned potential (OrbMol-v2, with a cheap continuum), 9 runs (46 to 59 atoms): 672 to 1,427 s each on 32 vCPUs (AMD EPYC, Intel Xeon).", "relaxation with outer waters by B3LYP-D4 in C-PCM water, in PySCF, 9 runs (46 to 59 atoms): 421 to 1,060 s each on 16 vCPUs (AMD EPYC, Intel Xeon).", "def2-TZVPD single points in PySCF, in three functionals in SMD water, 7 runs (46 to 52 atoms): 553 to 1,036 s each on 16 vCPUs (AMD EPYC).", "vibrations with outer waters by B3LYP-D4 in C-PCM water, in PySCF, 12 runs (49 to 53 atoms): 1,008 to 2,126 s each on 32 vCPUs (AMD EPYC, Intel Xeon).", "a search by a learned potential (OrbMol-v2, with a cheap continuum), with single points and forces by B3LYP-D4 in C-PCM water in PySCF, 2 runs (20 to 23 atoms): 235 to 638 s each on 16 vCPUs (AMD EPYC, Intel Xeon).", "a search for forms with more bound waters by a learned potential (OrbMol-v2, with a cheap continuum), with single points by B3LYP-D4 in C-PCM water in PySCF (23 atoms): 113 s on 8 vCPUs (Intel Xeon).", "def2-TZVPD single points in PySCF, in three functionals in SMD water, 2 runs (53 to 59 atoms): 861 to 940 s each on 32 vCPUs (AMD EPYC, Intel Xeon)."]}